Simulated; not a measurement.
{"formula": "Pa2N3H", "space_group": "C2/m", "property": "orbital make-up of the electronic states", "method": {"name": "r²SCAN, with Löwdin's projections of the states", "program": "our DFT code", "known_error": "In our tests on 61 crystals, our DFT code and VASP agreed within 0.05 eV on a centre and 1 point on a share nine times in ten, but another choice of orbitals often changes a share by 10 to 60% of itself, and typically moves a centre by 0.1 eV, or by 0.3 for an early metal's d and 0.7 for a metal's p."}, "notes": ["Our DFT code projects the states on free atoms' orbitals, made orthogonal by Löwdin's method, and our own script averages over energy, so counts and shares are approximate.", "A shell's centre is the mean energy of the middle 80% of its filled states, over all its element's atoms, and its marks are the means around their 10% and 90% points. Its count includes its share of the bonds, so a formally empty shell has one too.", "What a shell has below the lowest energy that is counted, as in the 2s bands of N, O and F, is left out, so its count can be short.", "Energies are from the valence-band top, and states are counted down to −12 eV. A shell may have gaps between its marks, so its centre is a mean and needn't be a level. Weight in a distant band can pull a mark far out, and the centre too.", "In reality the 5f states of Pa are much changed by spin–orbit coupling and by correlation, which are left out, so their figures are only a rough guide.", "The shares of the highest filled and the lowest empty state are means over any states that are degenerate with them. Those within 0.3 eV can differ, since a flatter band nearby can outweigh that state.", "The rest of the states lies in shells that aren't named, such as most elements' outer s, or in no orbital, as between the atoms. Most metals' empty p shells aren't projected on, so their neighbours' counts and shares take in part of that weight.", "The d shell of Pa is wide enough to take in part of the neighbours' states, so its weight in the filled states can be too high.", "The remaining notes are on the crystal's structure and ground state.", "Few compounds of Pa have been made, so a missing competing phase is likelier than usual.", "The gap in r²SCAN is typically 20 to 30% too narrow, by our tests."], "structure": {"cell": {"a": 12.637, "b": 3.814, "c": 6.656, "beta": 99.42}, "sites": [["Pa", "4i", 0.1267, 0, 0.3895], ["Pa", "4i", 0.3663, 0, 0.1333], ["N", "4i", 0.0579, 0, 0.6991], ["N", "4i", 0.1845, 0, 0.0771], ["N", "4i", 0.3187, 0, 0.4519], ["H", "4i", 0.4409, 0, 0.8207]], "relaxed_in": "r²SCAN", "starting_structure": "a calculated one from the Alexandria database"}, "values": {"filled_shells": {"Pa 6d": {"electrons_per_atom": 2.0, "centre_eV": -3.28, "lower_mark_eV": -7.4, "upper_mark_eV": -1.6}, "Pa 5f": {"electrons_per_atom": 1.5, "centre_eV": -1.63, "lower_mark_eV": -3.7, "upper_mark_eV": -0.7}, "N 2p": {"electrons_per_atom": 3.7, "centre_eV": -2.22, "lower_mark_eV": -4.0, "upper_mark_eV": -0.8}, "H 1s": {"electrons_per_atom": 1.1, "centre_eV": -3.22, "lower_mark_eV": -4.8, "upper_mark_eV": -1.3}}, "shares_within_0.3_eV_of_the_valence_band_top_percent": {"N 2p": 68, "Pa 5f": 22, "Pa 6d": 5, "H 1s": 1, "the rest": 5}, "shares_within_0.3_eV_of_the_conduction_band_bottom_percent": {"Pa 5f": 81, "Pa 6d": 16, "N 2p": 2, "the rest": 1}, "shares_of_the_highest_filled_state_percent": {"N 2p": 72, "Pa 5f": 18, "Pa 6d": 4, "the rest": 5}, "shares_of_the_lowest_empty_state_percent": {"Pa 5f": 70, "Pa 6d": 25, "N 2p": 3, "the rest": 2}}, "ground_state": {"method": "r²SCAN", "program": "our DFT code", "energy_above_hull_meV_per_atom": 0, "magnetic_order": "none"}, "run_times": {"this_property": ["Our DFT code, r²SCAN single point with density of states (12 atoms, 196 k-points, 2,025-point k-mesh for the density of states): 62 s on 16 vCPUs (Intel Xeon)."]}}